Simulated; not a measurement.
{"subject": "Segregation of Mo in place of Si to the coincidence interface of tetragonal MoSi2(110) with two sheets of graphene", "series": ["Guests in place of Si at the coincidence interface of tetragonal MoSi2(110) with two sheets of graphene, in which the guest changes", "Mo in place of Si at the interfaces of MoSi2 (C11b), in which the other material or the faces that meet changes"], "method": "Plane-wave PAW r²SCAN+rVV10, at a cutoff of 450 eV, with no spin–orbit coupling, zero-point energy or entropy. The periodic cell has 124 sites and one guest for every 0.71 nm² of the interface, 9.0 Å from its images. Its size is fixed, and its second interface, whose atoms are held, is 14.6 Å away across the MoSi2. The learned potential PET-MAD proposed forms at the interface from 77 starts. r²SCAN+rVV10 relaxed 10 of those forms, mostly the likeliest to be lowest. The perfect crystal, in a cell of 81 sites, was searched likewise. A guest beside a vacancy wasn't tried, and a large one may lie lower there. Nor was it tried on the sites of the C or inside that, where it may lie lower. Relaxations ran to 0.015 eV/Å, looser than the program's default, on 6 k-points with a Gaussian smearing of 0.25 eV. Each energy is a single point on 36 k-points, at a smearing of 0.15 eV, with a search for lower electronic states, extrapolated to no smearing. In those the program solves a few k-points and interpolates to the rest, which isn't its default, and the search's trials take a coarser mesh. The other cells' meshes are about as dense. The other methods are such single points on r²SCAN+rVV10's lowest structures, scaled to their own volume of MoSi2: rev-vdW-DF2 (390 eV, lengths × 1.0065) and RPBE+D4 (390 eV, lengths × 0.9919). Neighbours are an element's atoms up to 1.25 times as far as its nearest. A segregation energy is a form's energy less that of the guest's lowest form in the perfect crystal, so a negative one means that the interface binds it. The perfect crystal's lowest form was also relaxed in r²SCAN in a cell of 432 sites. That changes its lowest energy by -0.07 eV in r²SCAN, -0.06 eV in RPBE and -0.08 eV in rev-vdW-DF2, and the segregation energies count from there. r²SCAN+rVV10 takes r²SCAN's change. RPBE+D4 takes RPBE's change. Whether the guest would dissolve or precipitate isn't tested.", "known_errors": "In our tests on 6 cases at interfaces, twice the area moved the lowest segregation energy by 0.04 eV on average (8% of the mean size, and at most 0.11 eV), and the change in the work of separation by 0.07 eV on average (8% of the mean size, and at most 0.18 eV). Harder searches on other potentials found a form over 0.05 eV lower, in the bulk or at the interface, in none of 20 random cases, and on the faces in 4 of 20. None of those tests had a compound wire or SiO2. In MoSi2 and WSi2 a defect's energy can converge slowly with the cell's size. So a weak binding's sign may differ at a lower coverage. ", "lab_check": "Too few measurements could be compared to pass or fail our segregation energies at interfaces. Against the only one, a loosely measured enthalpy at Al's interface with Al₂O₃, r²SCAN bound the guest too weakly, by 57% of the measured size.", "clean_interface": {"method": "r²SCAN+rVV10", "surface_cells_of_wire_and_partner": [4, 13], "angle_between_their_shortest_lattice_vectors_deg": 13.9, "wire_strain_percent": 0, "partner_principal_strains_percent": [2.1, 1.8], "wire_thickness_A": 14.6, "partner_thickness_A": 6.7, "wire_atoms_in_a_full_layer": 12, "wire_atoms_added_at_the_interface": 0, "wires_outer_layers": [{"atoms": 12, "spacing_from_the_partners_first_layer_A": 3.38}], "pairs_across_the_interface": {"Mo-C": {"shortest_A": 3.4}, "Si-C": {"shortest_A": 3.37}}, "work_of_separation_J_m2": 0.48, "work_of_parting_one_layer_within_the_wire_J_m2": 4.67, "found_by": "learned potentials' searches over translations and the number of the wire's formula units, with the lowest forms relaxed in r²SCAN+rVV10. The orientation and termination were chosen, and the interface was kept sharp."}, "doubts": ["Some of these results are doubtful; see the notes after them."], "in_the_perfect_crystal": [{"form": "in place of Si", "r²SCAN+rVV10": {"site_without_the_guest": {"neighbours": "9 Si at a mean 2.87 Å and 5 Mo at a mean 2.60 Å", "Voronoi_volume_A3": 13.3}, "guest_to_neighbours_A": {"Mo": [2.56, 2.67, 2.67, 2.67, 2.67], "Si": [2.65, 2.65, 2.65, 2.65, 2.66, 3.18, 3.18, 3.18, 3.18]}, "guest_Voronoi_volume_A3": 13.8, "largest_move_of_the_host_A": 0.06, "guest_Bader_charge_e": 0.43, "guest_Hirshfeld_moment_muB": 0.84}, "rev-vdW-DF2": {"guest_Hirshfeld_moment_muB": 0.57}, "RPBE+D4": {"guest_Hirshfeld_moment_muB": 0.61}}], "at_the_interface": [{"form": "in place of Si, 0.6 Å from the plane", "such_places_per_nm2": 1.42, "r²SCAN+rVV10": {"site_without_the_guest": {"neighbours": "6 Si at a mean 2.79 Å and 4 Mo at a mean 2.60 Å", "Voronoi_volume_A3": 16.2}, "guest_off_that_site_A": 1.14, "guest_to_neighbours_A": {"C": [2.46, 2.47, 2.47, 2.5, 2.52, 2.52], "Si": [2.69, 2.81, 2.81], "Mo": [2.81, 2.81, 2.92]}, "guest_Voronoi_volume_A3": 15.2, "largest_move_of_the_host_A": 0.4, "guest_Bader_charge_e": 0.63, "guest_Hirshfeld_moment_muB": 0.0, "segregation_energy_eV": -3.05}, "rev-vdW-DF2": {"guest_Hirshfeld_moment_muB": 0.0}, "RPBE+D4": {"guest_Hirshfeld_moment_muB": 0.0}}, {"form": "in place of Si, 3.9 Å from the plane (the tightest site)", "such_places_per_nm2": 1.42, "r²SCAN+rVV10": {"site_without_the_guest": {"neighbours": "5 Mo at a mean 2.59 Å and 7 Si at a mean 2.77 Å", "Voronoi_volume_A3": 13.2}, "guest_to_neighbours_A": {"Mo": [2.42, 2.61, 2.63, 2.64, 2.78], "Si": [2.62, 2.63, 2.66, 2.67, 2.79, 3.06, 3.08]}, "guest_Voronoi_volume_A3": 13.7, "largest_move_of_the_host_A": 0.17, "guest_Bader_charge_e": 0.41, "guest_Hirshfeld_moment_muB": 0.0, "segregation_energy_eV": -0.92}}], "lowest_form": {"segregation_energy_eV": {"r²SCAN+rVV10": -3.05, "rev-vdW-DF2": -2.96, "RPBE+D4": -3.24}, "agreement": "The methods agree on the sign. In r²SCAN+rVV10, rev-vdW-DF2 and RPBE+D4 the interface binds the guest. They span 0.28 eV, or 9% of the largest."}, "cohesion": {"method": "The cell is parted between its two materials by 13 Å of vacuum, with a dipole correction, and relaxed. The change in the work of separation is the guest's energy on the faces less that in its lowest form at the interface (Rice and Wang's measure), so a positive one strengthens it and a negative one embrittles it. This is ideal brittle parting, with no plasticity, and it matters only as far as the guest gathers there. r²SCAN+rVV10 relaxed 3 of the potential's forms on the faces. The two materials stay joined at the cell's second interface.", "lab_check": "This sort missed its lab check, of the sign of a guest's effect on adhesion. With the guest in the lowest form that counted on either face, r²SCAN (in some cases r²SCAN+rVV10) had the right sign in 12 of 13 cases where it lowers a measured adhesion, and in 6 of 11 where it raises one (3 of 11 before we found values on oxides' faces unsound, and stopped counting them). With the guest kept on the wire's face those were 9 of 13 and 9 of 11. Most of the measurements are loose, and a bare face can be far more reactive than a real one.", "with_the_guest_on_the_face_of_the_wire": {"form": "in place of Si, in the outermost plane of the face of MoSi2", "r²SCAN+rVV10": {"site_without_the_guest": {"neighbours": "4 Si at a mean 2.60 Å and 4 Mo at a mean 2.60 Å"}, "guest_to_neighbours_A": {"Si": [2.58, 2.65, 2.65, 2.7], "Mo": [2.61, 2.61, 2.62, 2.68]}, "largest_move_of_the_host_A": 0.17, "guest_Bader_charge_e": 0.38, "guest_Hirshfeld_moment_muB": 0.0, "change_in_work_function_eV": 0.31, "segregation_energy_eV": -2.93}, "rev-vdW-DF2": {"guest_Hirshfeld_moment_muB": 0.0}, "RPBE+D4": {"guest_Hirshfeld_moment_muB": 0.0}, "change_in_work_of_separation_eV_per_guest": {"r²SCAN+rVV10": 0.12, "rev-vdW-DF2": 0.13, "RPBE+D4": 0.2}, "at_this_coverage": {"r²SCAN+rVV10": {"J_m2": 0.03, "percent_of_the_clean_work": 5.7}}, "agreement": "The methods agree on the sign. In r²SCAN+rVV10, rev-vdW-DF2 and RPBE+D4 it raises the work of separation of the interface. They span 0.08 eV, or 40% of the largest."}, "with_the_guest_on_the_face_of_the_other_material": {"form": "2.4 Å beyond the outermost plane of the face of C, with one Si site left empty on the other face", "r²SCAN+rVV10": {"site_without_the_guest": {"neighbours": "4 Si at a mean 2.60 Å and 4 Mo at a mean 2.60 Å"}, "guest_to_neighbours_A": {"C": [2.46, 2.5, 3.04, 3.05]}, "largest_move_of_the_host_A": 0.16, "guest_Bader_charge_e": 0.37, "guest_Hirshfeld_moment_muB": 5.14, "change_in_work_function_eV": -0.1, "segregation_energy_eV": 3.2}, "rev-vdW-DF2": {"guest_Hirshfeld_moment_muB": 5.04}, "RPBE+D4": {"guest_Hirshfeld_moment_muB": 5.04}, "change_in_work_of_separation_eV_per_guest": {"r²SCAN+rVV10": 6.25, "rev-vdW-DF2": 6.95, "RPBE+D4": 6.81}, "at_this_coverage": {"r²SCAN+rVV10": {"J_m2": 1.42, "percent_of_the_clean_work": 295.7}}, "agreement": "The methods agree on the sign. In r²SCAN+rVV10, rev-vdW-DF2 and RPBE+D4 it raises the work of this parting, which isn't the easiest. They span 0.70 eV, or 10% of the largest."}}, "structure": {"about": "The lowest form at the interface, relaxed in r²SCAN+rVV10, in Å, from the guest outwards. The interface is normal to z.", "cell": [[9.019, 0.0, 0.0], [4.488, 7.823, 0.0], [0.143, -0.216, 21.327]], "atoms": "Mo 0.00 0.00 0.00; C -0.37 1.39 2.00; C 1.38 -0.43 2.00; C 1.03 0.98 2.03; C -1.06 -1.03 2.02; C -1.41 0.38 2.05; C 0.33 -1.44 2.04; Si 2.10 1.24 -1.12; Mo 2.20 -1.34 -1.13; Si -0.07 -2.57 -1.14; Si -2.28 1.20 -1.14; Mo -0.11 2.58 -1.12; Mo -2.32 -1.36 -1.14; Si -1.18 -0.68 -3.25; C -0.72 2.80 2.04; C 2.07 1.99 2.08; C 2.78 -0.83 2.05; Mo 1.07 0.62 -3.36; C -2.10 -2.04 2.07; C -2.80 0.78 2.10; C 0.68 -2.84 2.09; Si 1.08 -1.96 -3.32; Si -1.17 1.92 -3.32; C 3.45 1.58 2.07; C 1.71 3.38 2.09; C 0.32 3.79 2.08; C 3.80 0.17 2.09; C -3.14 2.18 2.08; C -2.11 3.19 2.09; C 3.11 -2.23 2.09; C -0.35 -3.83 2.08; C -3.83 -0.22 2.10; C 2.07 -3.24 2.10; C -3.48 -1.63 2.09; C -1.75 -3.43 2.10; Si 2.20 3.88 -1.13; Si 4.47 -0.01 -1.13; Si 1.03 3.21 -3.32; Si 3.30 -0.69 -3.32; Mo -1.18 -3.30 -3.37; Mo -3.45 0.62 -3.37; Si 3.33 1.93 -3.33; Si -3.43 -1.98 -3.34; Mo 4.44 2.58 -1.14; Si -4.59 -2.66 -1.14; C 4.49 2.58 2.05; C 0.02 -0.32 5.57; Si -0.06 -0.03 -5.60; C -4.52 -2.63 2.11; C -0.33 1.09 5.57; C 1.41 -0.72 5.57; C -1.01 -1.32 5.58; C 0.71 2.09 5.56; C -1.71 1.49 5.58; C 2.45 0.28 5.57; Si 2.17 1.26 -5.58; C -2.40 -0.92 5.58; Mo 2.19 -1.34 -5.62; Mo -0.08 2.58 -5.61; C 2.10 1.69 5.56; Si -0.07 -2.64 -5.60; Si -2.33 1.26 -5.60; Mo -2.31 -1.33 -5.61; C 1.76 -2.13 5.57; C -2.75 0.48 5.60; C -0.66 -2.72 5.60; C 0.73 -3.13 5.58; C 0.36 3.49 5.58; C -2.07 2.89 5.58; C 3.84 -0.12 5.57; C -3.44 -1.92 5.57; C 3.14 2.69 5.57; C -1.70 -3.73 5.59; Si 2.19 3.88 -5.61; C -3.09 -3.33 5.58; Si -2.33 3.88 -5.61; Si 5.55 3.22 -3.33; Si -4.57 -0.03 -5.61; Mo -5.69 -3.29 -3.38; C 4.88 0.89 5.58; C 4.53 2.29 5.56; C -4.83 -1.52 5.57; Mo 4.44 2.57 -5.62; Si -4.58 -2.64 -5.61; Si 6.69 3.89 -1.14; Mo 1.06 0.62 -7.88; Si -1.20 -0.69 -7.87; Si 1.07 -1.98 -7.87; Si -1.19 1.93 -7.87; C -5.87 -2.52 5.59; C 5.56 3.29 5.57; Si 3.31 -0.69 -7.87; Si 1.04 3.22 -7.87; Mo -1.19 -3.29 -7.88; Mo -3.45 0.62 -7.88; Si 3.32 1.93 -7.87; C -5.52 -3.93 5.60; Si -3.43 -1.98 -7.87; Si -1.08 -0.91 8.94; Mo 1.21 0.40 9.00; Si -1.03 1.73 8.94; Si 1.24 -2.19 8.94; Si 1.17 3.00 8.95; Mo -3.31 0.42 8.99; Si 3.44 -0.91 8.94; Mo -1.05 -3.50 8.99; Si -3.28 -2.18 8.93; Si 3.48 1.73 8.95; Si -0.05 -0.02 -10.16; Si 5.55 3.22 -7.87; Mo -5.69 -3.29 -7.88; Mo 2.19 -1.33 -10.13; Mo -0.07 2.58 -10.12; Si 2.17 1.27 -10.16; Mo -2.32 -1.33 -10.13; Si -0.08 -2.65 -10.16; Si -2.34 1.27 -10.16; Si 5.67 3.01 8.93; Si 2.19 3.89 -10.16; Si -2.32 3.89 -10.16; Mo -5.55 -3.51 8.99; Si -4.56 -0.02 -10.16; Mo 4.44 2.58 -10.13; Si -4.58 -2.65 -10.16"}, "notes_on_the_results": {"doubts": ["In RPBE+D4, at the interface, the program questioned a state or an energy (dispersion_reference_change)."]}, "run_times": ["r²SCAN+rVV10 stresses of the perfect crystal, for its lattice, in the DFT code (3 atoms): 45 s on 16 vCPUs (AMD EPYC).", "relaxations with the learned potential PET-MAD, which propose the guest's sites, 3 runs (81 to 124 atoms): 86 to 408 s each on 16 vCPUs (AMD EPYC, Intel Xeon).", "r²SCAN+rVV10 relaxation, 28 runs (81 to 124 atoms): 80 to 1,362 s each on 8 vCPUs (AMD EPYC, Intel Xeon).", "r²SCAN+rVV10 single point, with a search for lower electronic states, in the DFT code, 5 runs (81 to 124 atoms): 321 to 862 s each on 8 vCPUs (AMD EPYC, Intel Xeon).", "r²SCAN+rVV10 single point, with a search for lower electronic states, in the DFT code, 2 runs (81 to 124 atoms): 99 to 1,409 s each on 16 vCPUs (AMD EPYC, Intel Xeon).", "rev-vdW-DF2 stresses of the perfect crystal, for its lattice, in the DFT code (3 atoms): 36 s on 16 vCPUs (Intel Xeon).", "rev-vdW-DF2 single point, with a search for lower electronic states, in the DFT code (81 atoms): 93 s on 16 vCPUs (AMD EPYC).", "rev-vdW-DF2 single point, with a search for lower electronic states, in the DFT code, 6 runs (81 to 124 atoms): 112 to 740 s each on 8 vCPUs (AMD EPYC, Intel Xeon).", "RPBE+D4 stresses of the perfect crystal, for its lattice, in the DFT code (3 atoms): 41 s on 16 vCPUs (AMD EPYC).", "RPBE+D4 single point, with a search for lower electronic states, in the DFT code (81 atoms): 82 s on 16 vCPUs (AMD EPYC).", "RPBE+D4 single point, with a search for lower electronic states, in the DFT code, 4 runs (81 to 124 atoms): 183 to 525 s each on 8 vCPUs (AMD EPYC, Intel Xeon).", "r²SCAN+rVV10 single point, with a search for lower electronic states, in the DFT code (124 atoms): 36 s on one H200.", "r²SCAN+rVV10 single point, with a search for lower electronic states, in the DFT code (124 atoms): 40 s on one H100.", "rev-vdW-DF2 single point, with a search for lower electronic states, in the DFT code, 4 runs (124 to 432 atoms): 25 to 38 s each on one H100.", "RPBE+D4 single point, with a search for lower electronic states, in the DFT code, 2 runs (124 atoms): 23 to 24 s each on one H100.", "r²SCAN relaxation (81 atoms): 110 s on 8 vCPUs (AMD EPYC).", "r²SCAN single point, with a search for lower electronic states, in the DFT code (81 atoms): 231 s on 8 vCPUs (AMD EPYC).", "r²SCAN single point, with a search for lower electronic states, in the DFT code, 3 runs (81 to 432 atoms): 16 to 69 s each on one H100.", "PBEsol stresses of the perfect crystal, for its lattice, in the DFT code (3 atoms): 20 s on 16 vCPUs (AMD EPYC).", "PBEsol single point, with a search for lower electronic states, in the DFT code, 2 runs (81 atoms): 78 to 92 s each on 8 vCPUs (AMD EPYC).", "RPBE stresses of the perfect crystal, for its lattice, in the DFT code (3 atoms): 19 s on 16 vCPUs (AMD EPYC).", "RPBE single point, with a search for lower electronic states, in the DFT code, 2 runs (81 atoms): 99 to 124 s each on 8 vCPUs (AMD EPYC).", "r²SCAN relaxation (432 atoms): 32 s on one H100.", "PBEsol single point, with a search for lower electronic states, in the DFT code, 2 runs (432 atoms): 35 s each on one H100.", "RPBE single point, with a search for lower electronic states, in the DFT code, 2 runs (432 atoms): 29 to 32 s each on one H100."]}